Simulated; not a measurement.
{"formula": "Rb2CeUN4", "space_group": "P2/m", "property": "effective masses", "method": {"name": "r²SCAN without spin–orbit coupling or phonons, as the bare bands' conductivity masses, averaged over each edge's carriers at 300 K", "program": "The DFT code and BoltzTraP2 26.3.1"}, "notes": ["A carrier's mass is the harmonic mean over directions.", "The distance to the next band is the least at one k-point, among the states within 0.1 eV of the edge.", "A density-of-states mass gives the effective density of states at 300 K, and can lie under the conductivity mass where a band isn't parabolic.", "In reality an actinide's 5f bands are much changed by spin–orbit coupling and by correlation, which are left out, so the figures for any edge that is made of them are only a rough guide.", "Coordinates of k are in the reciprocal axes of the conventional cell.", "The remaining notes are on the crystal's structure and ground state.", "In our tests against measurement, r²SCAN bound U₂N₃ too strongly, by 0.12 to 0.15 eV per atom, though it had UN's formation energy right.", "The gap in r²SCAN is typically 20 to 30% too narrow, by our tests.", "With spin–orbit coupling a gap in r²SCAN is usually too narrow, so it needn't be nearer the real one than the gap without."], "caution": "Some of these results are doubtful; see the notes after them.", "structure": {"cell": {"a": 6.145, "b": 3.609, "c": 6.957, "beta": 106.66}, "sites": [["Rb", "1a", 0, 0, 0], ["Rb", "1e", 0.5, 0.5, 0], ["Ce", "1f", 0, 0.5, 0.5], ["U", "1g", 0.5, 0, 0.5], ["N", "2m", 0.2489, 0, 0.6522], ["N", "2n", 0.2959, 0.5, 0.345]], "relaxed_in": "r²SCAN", "starting_structure": "a calculated one from the Alexandria database"}, "values": {"electron_mass_mₑ": 4.3, "electron_masses_by_direction_mₑ": {"along b": 4.0, "at 12° from the normal to the ab plane": 4.1, "at 12° from a": 5.0}, "electron_density_of_states_mass_mₑ": 3.7, "effective_density_of_conduction_states_at_300_K_per_cm3": 1.8e+20, "conduction_bottom_at": "zone-boundary point k = (0, 0, 0.5)", "distance_to_the_next_conduction_band_eV": 0.19, "hole_mass_mₑ": 1.2, "hole_masses_by_direction_mₑ": {"at 18° from [10−1]": 0.5, "along b": 3.3, "at 11° from [101]": 4.7}, "hole_density_of_states_mass_mₑ": 1.8, "effective_density_of_valence_states_at_300_K_per_cm3": 6.2e+19, "valence_top_at": "Γ", "distance_to_the_next_valence_band_eV": 0.42}, "ground_state": {"method": "r²SCAN", "program": "dft", "energy_above_hull_meV_per_atom": 0, "magnetic_order": "none"}, "notes_on_the_results": {"notes": ["The gap of these bands, 1.23 eV, is well under HSE06's with spin–orbit coupling, 2.32, so their edges may be other states than the real ones, or have other shapes.", "The conduction band may be cerium's 4f, which r²SCAN misplaces."], "on_the_method": {"known_error": "We have no test on bands as narrow as its electrons', whose masses depend strongly on the functional, and whose real carriers often hop as small polarons."}}, "run_times": {"this_property": ["r²SCAN single point with band energies (8 atoms, 72 k-points, bands at 100 k-points): 20 s on 4 vCPUs (Intel Xeon).", "r²SCAN single point with band energies, 4 runs (8 atoms, 72 k-points): from 4 s to 26 s (both of those: bands at 320 k-points) on 16 vCPUs, summing to 43 s.", "BoltzTraP2, band interpolation and Boltzmann transport (8 atoms, 7 bands, 613 irreducible k-points): 9 s on 4 vCPUs (Intel Xeon).", "Together these used 13 vCPU-minutes."]}}